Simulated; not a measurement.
{"formula": "BaAu2In5", "space_group": "C2/m", "property": "relaxed structure and formation energy", "method": {"name": "r²SCAN", "program": "dft", "known_error": "On alloys and other crystals with few anions or none in our tests, it missed measured formation enthalpies by 0.05 eV per atom and volumes by 1.5% on average. Its competing phases and elements may have used any of our builds. Put on one zero, their energies agreed within 0.13 meV per atom in nine of ten, but about one magnetic run in fifty ended in another state."}, "notes": ["The values with spin–orbit coupling rest on a further run, with no atom moved. All the others leave it out.", "The hull is built from a list of measured and predicted phases of these elements, in the same method. Most of those were relaxed by a learned potential and then loosely by DFT, which in a few left the potential's cell as it was.", "In our tests the cohesive energies of 22 transition metals missed by 0.4 eV per atom on average, and a compound carries its elements' errors in proportion.", "The states at the Fermi level are averaged over about 0.1 eV.", "A label such as In1 counts that element's sites, in the structure's order.", "The formation energy is relative to bcc Ba, fcc Au and tetragonal In."], "values": {"formation_energy_eV_per_atom": -0.471, "energy_above_hull_meV_per_atom": 31, "cohesive_energy_eV_per_atom": 3.08, "band_gap_eV": 0.0, "states_at_fermi_level_per_eV_per_atom": 0.34, "unenhanced_sommerfeld_coefficient_mJ_per_K2_per_mol_of_atoms": 0.8, "density_g_per_cm3": 8.94, "volume_Å3_per_atom": 25.67, "magnetic_order": "none", "formation_energy_with_spin_orbit_eV_per_atom": -0.48, "band_gap_with_spin_orbit_eV": 0.0, "states_at_fermi_level_with_spin_orbit_per_eV_per_atom": 0.33, "dimensions_of_bonding": 3, "is_polar": false, "nearest_neighbours_Å": {"Au–In": 2.76, "Ba–Au": 3.58}, "neighbours": {"Ba": "4 Au (2 at 3.58 and 2 at 3.60 Å) and 10 In (4 at 3.74, 4 at 3.80 and 2 at 4.07 Å)", "Au": "7 In at 2.76 to 3.02 Å and 2 Ba at 3.58 and 3.60 Å", "In1": "2 Au at 2.77 Å (180° apart), 8 In (4 at 3.17 and 4 at 3.24 Å) and 2 Ba at 4.07 Å", "In2": "3 Au (1 at 2.76, 1 at 2.95 and 1 at 3.02 Å), 6 In at 3.11 to 3.37 Å and 2 Ba at 3.74 and 3.80 Å"}, "lowest_mixture_of_other_formulas": [{"formula": "BaAuIn3", "space_group": "I4mm", "share_of_atoms": 0.625, "formation_energy_eV_per_atom": -0.616, "structure_is_by_analogy": true}, {"formula": "AuIn2", "space_group": "Fm-3m", "share_of_atoms": 0.375, "formation_energy_eV_per_atom": -0.312, "structure_is_from": "the Materials Project"}], "energy_above_that_mixture_meV_per_atom": 31}, "structure": {"cell": {"a": 11.906, "b": 8.133, "c": 4.567, "beta": 111.76}, "sites": [["Ba", "2a", 0, 0, 0], ["Au", "4i", 0.25, 0, 0.738], ["In", "2b", 0, 0.5, 0], ["In", "8j", 0.1477, 0.309, 0.6533]], "relaxed_in": "r²SCAN", "before_relaxation": {"source": "a calculated one from the Alexandria database", "space_group": "C2/m", "cell": {"a": 11.977, "b": 8.346, "c": 4.573, "beta": 111.37}, "sites": [["Ba", "2a", 0, 0, 0], ["Au", "4i", 0.2486, 0, 0.733], ["In", "2b", 0, 0.5, 0], ["In", "8j", 0.1479, 0.3075, 0.6544]]}}, "notes_on_the_results": {"notes": ["DFT reaches this structure both by itself and after a learned potential has taken the relaxation's first steps. No distortion of lower symmetry was looked for, except any that an order of spins or orbitals brings, so the crystal may be unstable against one.", "Another structure of this formula, one from Alexandria in space group Immm, lies 1 meV per atom above the crystal, which counts as a tie, and has nearly the same volume.", "No moments survive from a start with parallel spins."]}, "run_times": {"relaxation_and_ground_state": ["The learned potential PET-MAD, first guess at the structure, which DFT may not use (8 atoms): 11 s on 4 vCPUs (AMD EPYC).", "r²SCAN single point, 4 runs (8 atoms): from 9 s (168 k-points, light settings) to 20 s (168 k-points, spin-polarised, light settings) on 4 vCPUs (AMD EPYC), summing to 59 s.", "r²SCAN relaxation, 2 runs (8 atoms): 17 s (192 k-points, 9 steps) and 28 s (480 k-points, 7 steps) on 16 vCPUs (AMD EPYC).", "r²SCAN relaxation (8 atoms, 75 k-points, 4 steps): 16 s on 4 vCPUs (AMD EPYC).", "r²SCAN single point with band energies (8 atoms, 224 k-points, bands at 304 k-points): 22 s on 16 vCPUs (AMD EPYC).", "r²SCAN single point with density of states (8 atoms, 96 k-points, 768-point k-mesh for the density of states): 14 s on 16 vCPUs (AMD EPYC).", "r²SCAN+SOC single point with density of states (8 atoms, 96 k-points, 768-point k-mesh for the density of states): 40 s on 16 vCPUs (AMD EPYC).", "Together these used 38 vCPU-minutes."]}}